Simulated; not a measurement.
{"formula": "C10H9N3O2", "space_group": "P-1", "property": "orbital make-up of the electronic states", "method": {"name": "r²SCAN+rVV10, with Löwdin's projections of the states", "program": "our DFT code", "known_error": "In our tests on 61 crystals, our DFT code and VASP agreed within 0.05 eV on a centre and 1 point on a share nine times in ten, but another choice of orbitals often changes a share by 10 to 60% of itself, and typically moves a centre by 0.1 eV, or by 0.3 for an early metal's d and 0.7 for a metal's p."}, "notes": ["Our DFT code projects the states on free atoms' orbitals, made orthogonal by Löwdin's method, and our own script averages over energy, so counts and shares are approximate.", "A shell's centre is the mean energy of the middle 80% of its filled states, over all its element's atoms, and its marks are the means around their 10% and 90% points. Its count includes its share of the bonds, so a formally empty shell has one too.", "What a shell has below the lowest energy that is counted, as in the 2s bands of N, O and F, is left out, so its count can be short.", "Energies are from the valence-band top, and states are counted down to −12 eV. A shell may have gaps between its marks, so its centre is a mean and needn't be a level. Weight in a distant band can pull a mark far out, and the centre too.", "The shares of the highest filled and the lowest empty state are means over any states that are degenerate with them. Those within 0.3 eV can differ, since a flatter band nearby can outweigh that state.", "The rest of the states lies in shells that aren't named, such as most elements' outer s, or in no orbital, as between the atoms."], "caution": "The crystal's structure or ground state is in some doubt; see the notes after the results.", "values": {"filled_shells": {"C 2p": {"electrons_per_atom": 2.8, "centre_eV": -4.85, "lower_mark_eV": -9.1, "upper_mark_eV": -1.1}, "H 1s": {"electrons_per_atom": 0.7, "centre_eV": -5.78, "lower_mark_eV": -9.5, "upper_mark_eV": -3.2}, "O 2p": {"electrons_per_atom": 4.4, "centre_eV": -3.82, "lower_mark_eV": -8.6, "upper_mark_eV": -1.6}, "N 2p": {"electrons_per_atom": 2.7, "centre_eV": -5.45, "lower_mark_eV": -9.5, "upper_mark_eV": -1.1}}, "shares_within_0.3_eV_of_the_valence_band_top_percent": {"C 2p": 70, "N 2p": 26, "O 2p": 2, "H 1s": 1, "the rest": 1}, "shares_within_0.3_eV_of_the_conduction_band_bottom_percent": {"O 2p": 40, "N 2p": 33, "C 2p": 24, "the rest": 3}, "shares_of_the_highest_filled_state_percent": {"C 2p": 71, "N 2p": 25, "O 2p": 2, "H 1s": 1, "the rest": 1}, "shares_of_the_lowest_empty_state_percent": {"O 2p": 40, "N 2p": 33, "C 2p": 24, "the rest": 3}}, "structure": {"cell": {"a": 4.177, "b": 8.192, "c": 13.426, "alpha": 96.28, "beta": 97.78, "gamma": 96.64}, "sites": [["C", "2i", 0.0093, 0.0658, 0.3116], ["C", "2i", 0.1008, 0.831, 0.4103], ["C", "2i", 0.1757, 0.9202, 0.3378], ["C", "2i", 0.2417, 0.5013, 0.7956], ["C", "2i", 0.2724, 0.5696, 0.8952], ["C", "2i", 0.3381, 0.1948, 0.1309], ["C", "2i", 0.3745, 0.2653, 0.2315], ["C", "2i", 0.4169, 0.5853, 0.7303], ["C", "2i", 0.4481, 0.5611, 0.6262], ["C", "2i", 0.4783, 0.7192, 0.9296], ["H", "2i", 0.086, 0.1396, 0.5443], ["H", "2i", 0.0851, 0.3858, 0.7689], ["H", "2i", 0.1335, 0.962, 0.7642], ["H", "2i", 0.1539, 0.9034, 0.6342], ["H", "2i", 0.1394, 0.509, 0.9474], ["H", "2i", 0.1828, 0.0804, 0.101], ["H", "2i", 0.2213, 0.7244, 0.4262], ["H", "2i", 0.3575, 0.8863, 0.2912], ["H", "2i", 0.3311, 0.4627, 0.5679], ["O", "2i", 0.2922, 0.0931, 0.931], ["O", "2i", 0.2951, 0.7311, 0.0846], ["N", "2i", 0.237, 0.214, 0.311], ["N", "2i", 0.3459, 0.318, 0.3969], ["N", "2i", 0.4949, 0.7901, 0.0347]], "relaxed_in": "r²SCAN+rVV10", "starting_structure": "a measured one from the Crystallography Open Database"}, "ground_state": {"method": "r²SCAN+rVV10", "program": "our DFT code", "energy_above_hull_meV_per_atom": 394, "magnetic_order": "none"}, "notes_on_the_results": {"notes": ["The remaining notes are on the crystal's structure and ground state.", "Its volume ends 6% smaller than in the measured structure from which it began. The calculation leaves out thermal and zero-point expansion.", "In our tests on crystals of molecules, so narrow a gap in r²SCAN+rVV10 was typically 25 to 40% narrower than HSE06's, which may itself be too narrow."]}, "run_times": {"this_property": ["Our DFT code, r²SCAN+rVV10 single point with density of states (48 atoms, 54 k-points, 490-point k-mesh for the density of states): 55 s on 16 vCPUs (AMD EPYC)."]}}